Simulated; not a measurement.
{"formula": "Cu2GaSnTe4", "space_group": "I-42m", "property": "orbital make-up of the electronic states", "method": {"name": "r²SCAN+rVV10, with Löwdin's projections of the states", "program": "our DFT code", "known_error": "In our tests on 61 crystals, our DFT code and VASP agreed within 0.05 eV on a centre and 1 point on a share nine times in ten, but another choice of orbitals often changes a share by 10 to 60% of itself, and typically moves a centre by 0.1 eV, or by 0.3 for an early metal's d and 0.7 for a metal's p."}, "notes": ["Our DFT code projects the states on free atoms' orbitals, made orthogonal by Löwdin's method, and our own script averages over energy, so counts and shares are approximate.", "A shell's centre is the mean energy of the middle 80% of its filled states, over all its element's atoms, and its marks are the means around their 10% and 90% points. Its count includes its share of the bonds, so a formally empty shell has one too.", "Energies are from the Fermi level, and states are counted down to −12 eV, or −17 for Ga 4s, Ga 4p, Sn 5s, Sn 5p, Te 5s and Te 5p. A shell may have gaps between its marks, so its centre is a mean and needn't be a level. Weight in a distant band can pull a mark far out, and the centre too.", "Densities of states are of both spins, and are converged to about 5%, except beside narrow peaks and in dips. Those at the Fermi level are averaged over about 0.1 eV, so beside a steep edge they take in its tail.", "The rest of the states lies in shells that aren't named, such as most elements' outer s, or in no orbital, as between the atoms. Most metals' empty p shells aren't projected on, so their neighbours' counts and shares take in part of that weight.", "These states are calculated without spin–orbit coupling, which would split Sn 5p and Te 5p."], "values": {"filled_shells": {"Cu 3d": {"electrons_per_atom": 9.8, "centre_eV": -2.74, "lower_mark_eV": -3.9, "upper_mark_eV": -1.6}, "Ga 4s": {"electrons_per_atom": 1.2, "centre_eV": -7.85, "lower_mark_eV": -12.8, "upper_mark_eV": -3.9}, "Ga 4p": {"electrons_per_atom": 1.9, "centre_eV": null, "lower_mark_eV": null, "upper_mark_eV": -1.8}, "Sn 5s": {"electrons_per_atom": 1.7, "centre_eV": -7.16, "lower_mark_eV": -10.7, "upper_mark_eV": -1.2}, "Sn 5p": {"electrons_per_atom": 2.0, "centre_eV": null, "lower_mark_eV": null, "upper_mark_eV": -1.8}, "Te 5s": {"electrons_per_atom": 1.7, "centre_eV": -12.09, "lower_mark_eV": -12.9, "upper_mark_eV": -7.9}, "Te 5p": {"electrons_per_atom": 4.4, "centre_eV": -3.62, "lower_mark_eV": -6.2, "upper_mark_eV": -1.2}}, "states_at_the_fermi_level_per_eV_per_atom": 0.32, "mean_states_per_eV_per_atom_in_ranges_from_the_fermi_level": {"−1.5 to 0 eV": 0.41, "−0.3 to 0 eV": 0.31, "0 to 0.3 eV": 0.26, "0 to 1.5 eV": 0.27}, "shares_at_the_fermi_level_percent": {"Te 5p": 58, "Sn 5s": 18, "Cu 3d": 8, "Sn 5p": 4, "Ga 4p": 4, "Te 5s": 3, "Ga 4s": 1, "the rest": 3}, "states_at_the_fermi_level_per_eV_per_atom_of_its_element": {"Cu 3d": 0.11, "Ga 4s": 0.02, "Ga 4p": 0.1, "Sn 5s": 0.47, "Sn 5p": 0.11, "Te 5s": 0.019, "Te 5p": 0.37}}, "structure": {"cell": {"a": 6.212, "c": 12.099}, "sites": [["Cu", "4d", 0, 0.5, 0.25], ["Ga", "2a", 0, 0, 0], ["Sn", "2b", 0, 0, 0.5], ["Te", "8i", 0.228, 0.228, 0.1409]], "relaxed_in": "r²SCAN+rVV10", "starting_structure": "a calculated one from the Alexandria database"}, "ground_state": {"method": "r²SCAN+rVV10", "program": "our DFT code", "energy_above_hull_meV_per_atom": 75, "magnetic_order": "none"}, "notes_on_the_results": {"notes": ["Part of Ga 4p lies far down, among the s bands, which pull its lower mark down to −12.2 eV, and can pull its centre too, which comes out at −5.65 eV, so neither is given as a value.", "Part of Sn 5p lies far down, among the s bands, which pull its lower mark down to −10.8 eV, and can pull its centre too, which comes out at −4.22 eV, so neither is given as a value.", "Within 1.5 eV of the Fermi level the density of states, per eV and atom and averaged over about 0.1 eV, is highest (0.90) at −1.20 eV. It stays above half of that from −2.88 to −0.98 eV, which reaches beyond those 1.5 eV. Within 1.5 eV of the Fermi level it is lowest (0.020) at +0.70 eV."]}, "run_times": {"this_property": ["Our DFT code, r²SCAN+rVV10 single point with density of states (8 atoms, 7×7×7 k-mesh, 12×12×12 k-mesh for the density of states): 33 s on 16 vCPUs (AMD EPYC)."]}}